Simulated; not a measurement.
{"formula": "Ti6AuAs2", "space_group": "P-62m", "property": "Mössbauer parameters", "of": {"nucleus": "197Au"}, "method": {"name": "r²SCAN", "program": "dft", "known_error": "Those of linear gold(I) were 11 to 38% too small, and those of square-planar gold(III) up to 1.9 mm/s off, most of all where the measured one is near zero."}, "notes": ["Spin–orbit coupling is left out, which can move the gradients at and beside Au. In our tests it moved some heavy elements' by next to nothing, and Bi's in Bi₂Se₃ by over half.", "The line was fitted to shifts from −1.47 to +2.45 mm/s, so one outside that range may be further off."], "values": {"sites": {"Au": {"isomer_shift_mm_per_s": null, "quadrupole_splitting_mm_per_s": 2.37, "Vzz_1e21_V_per_m2": 22.3, "asymmetry": 0, "Vzz_axis": "along c"}}}, "structure": {"cell": {"a": 7.025, "c": 3.484}, "sites": [["Ti", "3f", 0.4143, 0, 0], ["Ti", "3g", 0.7321, 0, 0.5], ["Au", "1a", 0, 0, 0], ["As", "2d", "1/3", "2/3", 0.5]], "relaxed_in": "r²SCAN", "starting_structure": "a guess, made by putting other elements into a structure that a learned potential had relaxed, and scaling its cell"}, "ground_state": {"method": "r²SCAN", "program": "dft", "energy_above_hull_meV_per_atom": 74, "magnetic_order": "none"}, "notes_on_the_results": {"notes": ["The parameters are for atoms at rest. Velocities are for the γ ray of 77.3 keV. The splitting has the sign of eQVzz, for the ground level's tabulated quadrupole moment Q of +547 mb (Stone, IAEA, INDC(NDS)-0833, 2021).", "At Au the isomer shift comes out as +8.13 mm/s.", "By Löwdin's projections in the DFT code, Au's d orbitals hold 9.37 electrons, and dxy + dx²−y² − (dxz + dyz)/2 − dz² is +0.01, with z along the axis of Vzz. These counts move charge from anions to cations, so they compare only between sites with like neighbours, and to about 0.03 electron. A positive imbalance makes Vzz more positive, but uneven p orbitals, which aren't counted, often outweigh it.", "The isomer shift is against a source in Pt, from the density at the nucleus by a straight line that is fitted to the measured shifts of 12 sites. It misses those by nearly a fifth of their range, so the shift isn't given as a value."]}, "run_times": {"this_property": ["r²SCAN single point with electric field gradients (9 atoms, 3,312 k-points): 3.9 min on 4 vCPUs (Intel Xeon).", "r²SCAN single point with electric field gradients on a coarser k-mesh as a check (9 atoms, 1,458 k-points): 94 s on 4 vCPUs (Intel Xeon).", "r²SCAN single point (9 atoms, 686 k-points): 33 s on 4 vCPUs (AMD EPYC).", "Together these used 24 vCPU-minutes."]}}